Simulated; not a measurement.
{"property": "binding energies and charge levels of a defect pair", "host": "germanium", "formula": "Ge", "space_group": "Fd-3m", "defect": "Sn on a site of Ge next to an interstitial Li", "symbol": "Sn_Ge–Li_i", "method": "The defects' values and the gaps are calculated by DFT, and not measured. The main ones are the hybrid HSE06's, with r²SCAN's beside them where those were obtained. The program is the DFT code, a plane-wave PAW code, at 420 eV, with one mean-value k-point in each supercell. In every functional the cell is held at r²SCAN's lattice, and the host's sites and the distances between them are r²SCAN's. At each charge r²SCAN relaxed many starts in the small cell (sites, bonds made or broken, spins and random moves), and the best of those in the main cell. HSE06 then relaxed the best few at the charges that might be stable, with further starts where a carrier might settle on one atom. In the main cell the lowest states' energies add r²SCAN's change from that k-point to a 2×2×2 mesh. Charged cells have Kumagai and Oba's correction (Phys. Rev. B 89, 195205), by our own code, with the static permittivity. Band edges are the perfect crystal's in the same functional, a hybrid's from a coarse mesh plus r²SCAN's change to a fine one, and they aren't shifted to the measured gap. As a check of the size, r²SCAN's lowest structures were relaxed again in the large cell. There is no spin–orbit coupling, dispersion term or vibrational energy. Each run's spin is collinear and fixed. Open shells with no net spin were tried only on dangling bonds in a covalent crystal, or where some moments had turned over by themselves. Holes on separate anions were mostly tried only with parallel spins, so their net spin is undecided.", "known_error": "Against 60 measured levels of pairs, most of them in Si and none a deep one in an oxide, this method's HSE06 missed by 0.09 eV on average and by at most 0.42, so close levels or spins may be in the wrong order, and 14 of the 60 came out metastable or at or beyond a band's edge. Against 18 measured binding energies HSE06 missed by 0.21 eV on average and by at most 0.74, nearly always binding too strongly. Other functionals' values weren't checked against measurements. Levels in wide-gap oxides and nitrides are probably less sure, since they move with the share of exact exchange. The large cell moved about 95% of r²SCAN's levels and bindings by 0.09 eV or less, though it tends to move a layered host's further. Searching 61 defects again, with three times the random moves, found a lower state in HSE06 for 5 of them, by 0.2 to 0.5 eV, and at 7 of 183 stable charges.", "definitions": "The two parts are nearest neighbours of their kinds of site, and an interstitial lies beside its partner or on an atom beside it. A binding energy is the separate parts' energy less the pair's, so it's positive where they attract. At a fixed charge the parts share it in the cheapest way that their counted states allow, which may leave a hole (h⁺) or an electron (e⁻) to the crystal. At a given Fermi level each has its own stable charge, and electrons come and go at that level. A neutral defect is the lowest of its neutral state and its charged ones with their carriers given to the crystal, at the band's edge or self-trapped. Each charge has the lowest sites, shape and spin that were found for it, so a level may join states on unlike sites. Levels are thermodynamic. Stable charges, structures and unlabelled values are HSE06's. A level at or just beyond an edge is of a localised state, and may lie inside the real gap, above all where HSE06's is too narrow. Another functional's values are for the same charges, from its own valence band, and may lie outside its own gap. They're left out where no such state was obtained in it, or its lowest isn't counted. A state isn't counted if a carrier has over 30% of its weight spread on the far half of the atoms, so shallow, hydrogen-like levels are missing, and such a donor or acceptor shows as charged across the gap. Nor is one in which the host breaks down at an extreme charge, by joining its anions with more holes than the parts bring or by further atoms leaving their sites, though most that have a milder charge's shape do count, as do most pairs with v_O at +2. Such states weren't searched in full. A state's energy is its cell's less the perfect cell's, with its electrons exchanged at the valence band's top and no reservoir for its atoms. Its nearest atoms are in Å from its middle. An atom's moment is the spin in its share of the cell, which can be a neighbour's dangling bond's. A small v is a vacancy.", "notes_with_values_in_HSE06_unless_they_name_another_method": [], "band_gap_eV": {"HSE06": 0.75, "r2SCAN": 0.35}, "binding_energies": {"at_fixed_charge": [{"reaction": "Sn_Ge(0) + Li_i(+1) → Sn_Ge–Li_i(+1)", "binding_eV": {"HSE06": 0.03, "r2SCAN": 0.03, "r2SCAN_in_the_large_cell": 0.03}}], "by_fermi_level_in_HSE06": [{"fermi_level": "the valence band's top", "reaction": "Sn_Ge(0) + Li_i(+1) → Sn_Ge–Li_i(+1)", "binding_eV": {"HSE06": 0.03}}, {"fermi_level": "mid-gap", "reaction": "Sn_Ge(0) + Li_i(+1) → Sn_Ge–Li_i(+1)", "binding_eV": {"HSE06": 0.03}}, {"fermi_level": "the conduction band's bottom", "reaction": "Sn_Ge(0) + Li_i(+1) → Sn_Ge–Li_i(+1)", "binding_eV": {"HSE06": 0.03}}], "between_neutral_defects_in_HSE06": {"binding_eV": {"HSE06": 0.03}, "with_their_carriers_in_the_crystal": ["Sn_Ge–Li_i(+1)", "Li_i(+1)"]}}, "stable_charges_in_HSE06": [1], "charge_transition_levels": [], "parts_alone": {"Sn_Ge": {"stable_charges_in_HSE06": [0], "charge_transition_levels": []}, "Li_i": {"stable_charges_in_HSE06": [1], "charge_transition_levels": []}}, "states": [{"method": "HSE06, with r²SCAN's change to the finer mesh in its energy", "charge": 1, "stable_for_fermi_levels_eV": [0.0, 0.75], "net_spin_μB": 0, "structure": "One Li lies between the sites, with 9 Ge at 2.54 to 2.88 Å and 1 Sn at 2.90 Å. One Sn lies on a 4-fold site of Ge, with 4 Ge at 2.58 to 2.64 Å and 1 Li at 2.90 Å. Those two atoms are 2.90 Å apart.", "energy_eV": {"HSE06": -1937.321}, "of_which_Kumagai_Oba_correction_eV": 0.109, "nearest_atoms": ["Li 0.00 0.00 1.45", "Sn 0.00 0.00 -1.45", "Ge 1.47 -1.47 2.92", "Ge -1.47 1.47 2.92", "Ge -1.53 -1.53 0.06", "Ge 1.53 1.53 0.06", "Ge 1.51 -1.51 -2.91", "Ge -1.51 1.51 -2.91", "Ge 0.00 0.00 4.31", "Ge -2.88 0.00 1.47", "Ge 0.00 -2.88 1.47", "Ge 2.88 0.00 1.47", "Ge 0.00 2.88 1.47"], "next_state_found": {"method": "HSE06, with r²SCAN's change to the finer mesh in its energy", "higher_by_eV": {"HSE06": 0.05}, "net_spin_μB": 0, "structure": "One Li lies between the sites, with 9 Ge at 2.54 to 2.95 Å and 1 Sn at 2.67 Å. One Sn lies on a 4-fold site of Ge, with 4 Ge at 2.57 to 2.63 Å and 1 Li at 2.67 Å. Those two atoms are 2.67 Å apart."}}], "search": {"charges_tried": [-1, 0, 1, 2, 3], "r2SCAN_relaxations_in_the_small_cell": 213, "r2SCAN_relaxations_in_the_main_cell": 12, "HSE06_relaxations": 2}, "host_crystal": {"lattice": "relaxed in r²SCAN", "primitive_cell_Å": ["0.0000 2.8377 -2.8377", "-2.8373 -2.8377 0.0000", "0.0000 2.8377 2.8377"], "atoms_Å": ["Ge -2.1280 0.7094 -2.1283", "Ge -0.7093 2.1283 2.1283"], "static_permittivity_in_r2SCAN_xx_yy_zz": [17.6, 17.6, 17.6], "supercells": {"small": {"atoms": 64, "nearest_image_Å": 11.3}, "main": {"atoms": 216, "nearest_image_Å": 17.0, "matrix": [[3, 6, 3], [3, 0, 3], [3, 0, -3]], "k_point": [0.23, -0.23, -0.25]}, "large": {"atoms": 440, "nearest_image_Å": 23.7}}}, "run_times": ["search of many r²SCAN relaxations, four at a time, in the small cell, 8 runs (64 to 65 atoms): 730 to 2,556 s each on 16 vCPUs (AMD EPYC).", "r²SCAN relaxation, in the main cell: 79 s on 32 vCPUs (AMD EPYC).", "r²SCAN relaxation, in the main cell, 12 runs: 6 to 16 s each on one H100.", "HSE06 band edges, in the primitive cell (2 atoms): 10 s on 32 vCPUs (AMD EPYC).", "r²SCAN band edges, in the primitive cell, 2 runs (2 atoms): 6 to 20 s each on 32 vCPUs (AMD EPYC).", "HSE06 relaxation, in the main cell, 3 runs: 16 to 18 s each on one H100.", "r²SCAN single point, in the main cell on 2×2×2 k-points: 239 s on 32 vCPUs (AMD EPYC).", "r²SCAN single point, in the main cell on 2×2×2 k-points, 5 runs: 11 to 12 s each on one H100.", "r²SCAN single point, in the main cell, 2 runs: 5 s each on one H100.", "r²SCAN relaxation, in the large cell, 2 runs: 14 to 17 s each on one H100."]}